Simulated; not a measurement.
{"formula": "Bi2Sn2O7", "space_group": "Fd-3m", "property": "Raman spectrum", "method": {"name": "harmonic modes at Γ, from force constants, Born charges and Raman tensors by perturbation theory in r²SCAN, with Placzek's formula for a powder's areas at 532 nm and 300 K, off resonance", "program": "The DFT code, with our own scripts for the modes, their symmetries and their areas", "known_error": "In our tests on 40 insulators, half of 110 measured Raman lines were met within 1.4%, and nine in ten within 7%; none of those crystals had an imaginary mode at Γ."}, "notes": ["Strongest means of largest area. Widths aren't calculated, and a narrow line may stand taller.", "Only a few kinds of bond are examined in naming a mode's motion, so it may also stretch others.", "The vibrations are calculated without spin–orbit coupling, which can shift them with such heavy atoms.", "The remaining notes are on the crystal's structure and ground state.", "A real form can lie above another if it is made at high pressure or temperature. DFT can also misrank two forms, as r²SCAN puts rutile above anatase, and hcp Co above bcc.", "With spin–orbit coupling a gap in r²SCAN is usually too narrow, so it needn't be nearer the real one than the gap without."], "caution": "Some of these results are doubtful; see the notes after them.", "structure": {"origin_choice": 2, "cell": {"a": 10.625}, "sites": [["Bi", "16c", 0, 0, 0], ["Sn", "16d", 0.5, 0.5, 0.5], ["O", "8a", 0.125, 0.125, 0.125], ["O", "48f", 0.4191, 0.125, 0.125]], "relaxed_in": "r²SCAN", "starting_structure": "a calculated one from the Materials Project"}, "values": {"lines_allowed_by_symmetry": 6, "strongest_line_cm-1": null, "strongest_line_percent_of_area": null, "strongest_line_efficiency_1e-9_per_cm_per_sr": null, "total_efficiency_1e-9_per_cm_per_sr": null, "lines": [{"frequency_cm-1": 280, "symmetry": "T2g", "area_percent_of_strongest": null, "kinetic_energy_and_motion": "O 100%"}, {"frequency_cm-1": 320, "symmetry": "Eg", "area_percent_of_strongest": null, "kinetic_energy_and_motion": "O 100%"}, {"frequency_cm-1": 391, "symmetry": "T2g", "area_percent_of_strongest": null, "kinetic_energy_and_motion": "O 100%"}, {"frequency_cm-1": 470, "symmetry": "A1g", "area_percent_of_strongest": null, "kinetic_energy_and_motion": "O 100%"}, {"frequency_cm-1": 492, "symmetry": "T2g", "area_percent_of_strongest": null, "kinetic_energy_and_motion": "O 100%"}, {"frequency_cm-1": 714, "symmetry": "T2g", "area_percent_of_strongest": null, "kinetic_energy_and_motion": "O 100%; stretches Sn–O"}], "optical_modes_by_where_symmetry_allows_them": {"Raman": "A1g + Eg + 4T2g", "infrared": "7T1u", "neither Raman nor infrared": "3A2u + 3Eu + 2T1g + 4T2u"}, "mean_electronic_permittivity": 5.39}, "ground_state": {"method": "r²SCAN", "program": "dft", "energy_above_hull_meV_per_atom": 22, "magnetic_order": "none"}, "notes_on_the_results": {"notes": ["By the unsettled areas, the line of largest area, at 280 cm⁻¹ and of symmetry T2g, has an efficiency of 167 × 10⁻⁹ per cm and steradian, and 47% of the area of all the lines. Together, they have 357 × 10⁻⁹ per cm and steradian.", "The line at 492 cm⁻¹ is 97% as strong as the strongest, so a small error could make them change places.", "No strongest line or area counts as a value, since the structure is unstable as calculated.", "An imaginary frequency means that in r²SCAN the crystal would distort along that vibration. Moving the atoms along the vibration at 77i cm⁻¹ would lower the space group to I-42d, R32 or Ima2, or further, depending on how its components are combined.", "An imaginary mode, T2u at 77i cm⁻¹, isn't Raman-active, and so isn't among the lines.", "Its harmonic spectrum, by frozen waves, has a mode of 77i cm⁻¹ at Γ, so the crystal may distort at 0 K, and all of this is for the undistorted structure.", "The remaining notes are on the crystal's structure and ground state.", "The crystal lies 22 meV per atom above another structure of this formula, one from OQMD in space group Cc.", "Without spin–orbit coupling, a wide gap in r²SCAN of an oxide of Bi is typically within about 10% of the measured edge of absorption."]}, "run_times": {"this_property": ["r²SCAN DFPT Γ-point phonons, permittivity and Born charges with their ground state (22 atoms, 3×3×3 k-mesh, further k-points of its own for the field's response): 3.9 min on 4 vCPUs (Intel Xeon Platinum 8375C).", "r²SCAN DFPT Raman tensors and χ⁽²⁾ with their ground state (22 atoms, 2×2×2 k-mesh, 3×3×3 k-mesh for the density and further k-points of its own for the field's response): 35 s on 16 vCPUs (AMD EPYC).", "Together these used 25 vCPU-minutes."]}}